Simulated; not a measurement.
{"formula": "K2CO3", "space_group": "P2_1/c", "property": "phonon spectrum", "method": {"name": "harmonic phonons by finite displacements in r²SCAN", "program": "The DFT code for the forces and phonopy 4.13 for the interpolation, with our own scripts for the force constants and sums", "known_error": "In our tests of r²SCAN on insulators without moments, the highest optical frequency at Γ, without any longitudinal shift, was typically 1.3% from the measured one (91 crystals) and the entropy at 298 K 1.2% (62), with nine in ten within about 6 and 4%, but one soft polar mode was 30% too low."}, "notes": ["The force constants are from frozen waves at 8 distinct wavevectors, on a superlattice that is at least 11 Å across.", "The LO–TO splitting is from Born charges and ε∞ found by perturbation theory with r²SCAN.", "The optical frequencies at Γ are without the shift of the longitudinal modes.", "The sums over the modes are given whether or not the crystal survives to each temperature, and leave out anharmonicity and thermal expansion.", "An instability between the calculated wavevectors could be missed, as could a weak one to a uniform strain.", "The Debye temperature is that of a Debye spectrum with the same mean frequency, and can lie far from the usual one, which rests on the sound waves.", "The dispersion's lines are in the reciprocal axes of the conventional cell, and run from Γ up to the wave that doubles the primitive cell. A point with * is interpolated, which is least sure for the lowest branches, and can make a real mode imaginary. At ζ = 0 the longitudinal modes have their shift for that direction.", "Wavevectors q are in the reciprocal axes of the conventional cell.", "The remaining notes are on the crystal's structure and ground state.", "The gap in r²SCAN is typically 20 to 30% too narrow, by our tests."], "structure": {"cell": {"a": 5.636, "b": 9.784, "c": 6.839, "beta": 99.38}, "sites": [["K", "4e", 0.2362, 0.2358, 0.4698], ["K", "4e", 0.2595, 0.5824, 0.2955], ["C", "4e", 0.2524, 0.5829, 0.7483], ["O", "4e", 0.0854, 0.6377, 0.8307], ["O", "4e", 0.235, 0.0431, 0.1905], ["O", "4e", 0.4375, 0.6536, 0.7201]], "relaxed_in": "r²SCAN", "starting_structure": "a measured one from the Crystallography Open Database"}, "values": {"has_imaginary_modes": false, "highest_frequency_cm-1": 1514, "optical_frequencies_at_gamma_cm-1": [61, 73, 77, 78, 82, 93, 95, 96, 99, 104, 104, 108, 115, 118, 120, 121, 130, 132, 134, 140, 141, 142, 145, 145, 148, 151, 154, 156, 156, 163, 169, 172, 172, 175, 177, 178, 187, 187, 191, 191, 195, 200, 201, 202, 216, 682, 682, 685, 685, 691, 691, 692, 694, 869, 869, 871, 871, 1072, 1072, 1072, 1073, 1402, 1408, 1411, 1416, 1417, 1422, 1432, 1493], "highest_longitudinal_frequency_at_gamma_cm-1": 1514, "frequencies_at_zone_boundary_cm-1": {"q = (0, 1/2, 0)": [33, 33, 54, 54, 72, 72, 82, 82, 87, 87, 97, 97, 109, 109, 111, 111, 117, 117, 124, 124, 129, 129, 143, 143, 144, 144, 145, 145, 147, 147, 157, 157, 170, 170, 171, 171, 174, 174, 183, 183, 190, 190, 194, 194, 207, 207, 242, 242, 684, 684, 684, 684, 691, 691, 693, 693, 869, 869, 871, 871, 1072, 1072, 1073, 1073, 1410, 1410, 1415, 1415, 1427, 1427, 1495, 1495], "q = (0, 1/2, 1/2)": [38, 38, 67, 67, 71, 71, 84, 84, 97, 97, 100, 100, 109, 109, 116, 116, 119, 119, 121, 121, 127, 127, 133, 133, 137, 137, 140, 140, 153, 153, 153, 153, 164, 164, 166, 166, 181, 181, 181, 181, 195, 195, 198, 198, 224, 224, 229, 229, 683, 683, 684, 684, 691, 691, 693, 693, 870, 870, 872, 872, 1072, 1072, 1072, 1072, 1410, 1410, 1415, 1415, 1439, 1439, 1452, 1452], "q = (0, 0, 1/2)": [46, 46, 55, 55, 66, 66, 79, 79, 98, 98, 106, 106, 107, 107, 116, 116, 122, 122, 125, 125, 126, 126, 133, 133, 136, 136, 149, 149, 151, 151, 160, 160, 163, 163, 172, 172, 177, 177, 180, 180, 189, 189, 197, 197, 208, 208, 243, 243, 682, 682, 685, 685, 691, 691, 694, 694, 870, 870, 873, 873, 1072, 1072, 1073, 1073, 1405, 1405, 1414, 1414, 1429, 1429, 1460, 1460], "q = (1/2, 0, 1/2)": [54, 54, 69, 69, 76, 76, 87, 87, 95, 95, 104, 104, 115, 115, 122, 122, 124, 124, 125, 125, 129, 129, 138, 138, 147, 147, 147, 147, 152, 152, 159, 159, 166, 166, 169, 169, 173, 173, 184, 184, 189, 189, 196, 196, 210, 210, 213, 213, 683, 683, 684, 684, 692, 692, 696, 696, 869, 869, 872, 872, 1072, 1072, 1072, 1072, 1399, 1399, 1423, 1423, 1445, 1445, 1473, 1473], "q = (1/2, 1/2, 1/2)": [58, 58, 69, 69, 79, 79, 95, 95, 98, 98, 101, 101, 111, 111, 111, 111, 115, 115, 127, 127, 135, 135, 136, 136, 147, 147, 148, 148, 157, 157, 157, 157, 163, 163, 165, 165, 182, 182, 184, 184, 191, 191, 194, 194, 208, 208, 214, 214, 683, 683, 684, 684, 693, 693, 696, 696, 869, 869, 872, 872, 1072, 1072, 1072, 1072, 1400, 1400, 1417, 1417, 1444, 1444, 1478, 1478], "q = (1/2, 0, 0)": [59, 59, 60, 64, 78, 80, 88, 91, 94, 104, 104, 106, 111, 117, 119, 121, 121, 122, 126, 128, 131, 132, 134, 136, 143, 144, 146, 147, 152, 153, 154, 155, 161, 163, 164, 168, 173, 176, 178, 181, 188, 195, 197, 200, 212, 215, 215, 222, 682, 684, 684, 685, 692, 693, 695, 697, 869, 870, 871, 871, 1072, 1072, 1072, 1073, 1399, 1406, 1414, 1424, 1429, 1440, 1481, 1491], "q = (1/2, 1/2, 0)": [60, 60, 67, 67, 80, 80, 85, 85, 93, 93, 110, 110, 112, 112, 117, 117, 123, 123, 126, 126, 132, 132, 135, 135, 143, 143, 146, 146, 150, 150, 155, 155, 160, 160, 167, 167, 176, 176, 180, 180, 196, 196, 200, 200, 204, 204, 225, 225, 683, 683, 684, 684, 693, 693, 697, 697, 869, 869, 871, 871, 1072, 1072, 1073, 1073, 1398, 1398, 1417, 1417, 1438, 1438, 1488, 1488]}, "dispersion_cm-1": {"(ζ, 0, 0)": {"ζ = 0": [0, 0, 0, 61, 73, 77, 78, 82, 93, 95, 96, 100, 104, 104, 108, 115, 119, 120, 121, 130, 132, 134, 140, 141, 142, 145, 146, 148, 151, 156, 156, 157, 163, 169, 172, 172, 175, 177, 185, 187, 187, 191, 194, 200, 201, 202, 216, 263, 682, 682, 685, 685, 691, 691, 692, 694, 869, 869, 871, 871, 1072, 1072, 1072, 1073, 1402, 1408, 1416, 1417, 1422, 1432, 1487, 1498], "ζ = 1/4*": [33, 43, 64, 65, 74, 76, 81, 84, 97, 98, 102, 103, 106, 110, 110, 115, 119, 124, 125, 129, 131, 134, 136, 136, 137, 144, 145, 150, 152, 152, 157, 162, 164, 166, 168, 173, 175, 180, 183, 184, 186, 190, 190, 201, 201, 205, 215, 250, 682, 683, 684, 685, 691, 692, 694, 696, 869, 869, 871, 871, 1072, 1072, 1073, 1073, 1401, 1407, 1417, 1423, 1426, 1434, 1481, 1494], "ζ = 1/2": [59, 59, 60, 64, 78, 80, 88, 91, 94, 104, 104, 106, 111, 117, 119, 121, 121, 122, 126, 128, 131, 132, 134, 136, 143, 144, 146, 147, 152, 153, 154, 155, 161, 163, 164, 168, 173, 176, 178, 181, 188, 195, 197, 200, 212, 215, 215, 222, 682, 684, 684, 685, 692, 693, 695, 697, 869, 870, 871, 871, 1072, 1072, 1072, 1073, 1399, 1406, 1414, 1424, 1429, 1440, 1481, 1491]}, "(0, ζ, 0)": {"ζ = 0": [0, 0, 0, 61, 73, 77, 78, 82, 93, 95, 96, 99, 104, 104, 108, 115, 118, 120, 121, 130, 134, 136, 140, 141, 142, 145, 145, 150, 151, 154, 156, 156, 166, 169, 172, 173, 175, 178, 183, 187, 187, 191, 195, 199, 200, 202, 216, 259, 682, 683, 685, 685, 691, 691, 692, 694, 869, 869, 871, 871, 1072, 1072, 1072, 1073, 1408, 1411, 1414, 1417, 1422, 1432, 1493, 1497], "ζ = 1/4*": [16, 28, 36, 57, 72, 77, 80, 81, 82, 96, 97, 100, 105, 109, 111, 115, 117, 122, 122, 125, 129, 132, 137, 142, 142, 144, 147, 150, 151, 155, 155, 158, 163, 171, 172, 172, 174, 177, 182, 183, 188, 190, 192, 198, 201, 212, 223, 255, 683, 683, 685, 685, 691, 691, 693, 694, 869, 869, 871, 871, 1072, 1072, 1072, 1073, 1409, 1411, 1414, 1416, 1424, 1430, 1494, 1497], "ζ = 1/2": [33, 33, 54, 54, 72, 72, 82, 82, 87, 87, 97, 97, 109, 109, 111, 111, 117, 117, 124, 124, 129, 129, 143, 143, 144, 144, 145, 145, 147, 147, 157, 157, 170, 170, 171, 171, 174, 174, 183, 183, 190, 190, 194, 194, 207, 207, 242, 242, 684, 684, 684, 684, 691, 691, 693, 693, 869, 869, 871, 871, 1072, 1072, 1073, 1073, 1410, 1410, 1415, 1415, 1427, 1427, 1495, 1495]}, "(0, 0, ζ)": {"ζ = 0": [0, 0, 0, 61, 73, 77, 80, 82, 93, 95, 96, 104, 104, 108, 113, 115, 118, 120, 121, 130, 132, 134, 140, 141, 142, 145, 148, 150, 151, 156, 156, 156, 163, 170, 172, 172, 175, 177, 183, 187, 187, 191, 194, 200, 201, 202, 216, 261, 682, 682, 685, 685, 691, 691, 692, 694, 869, 871, 871, 873, 1072, 1072, 1072, 1073, 1402, 1408, 1416, 1417, 1422, 1422, 1432, 1501], "ζ = 1/4*": [26, 30, 41, 65, 70, 71, 78, 80, 88, 96, 98, 105, 107, 113, 113, 117, 118, 123, 125, 127, 129, 132, 133, 134, 140, 143, 147, 151, 154, 156, 156, 158, 161, 167, 171, 173, 176, 177, 180, 182, 187, 188, 198, 200, 202, 211, 223, 257, 682, 682, 685, 685, 691, 691, 693, 694, 869, 871, 872, 873, 1072, 1072, 1072, 1073, 1403, 1407, 1412, 1418, 1425, 1427, 1439, 1488], "ζ = 1/2": [46, 46, 55, 55, 66, 66, 79, 79, 98, 98, 106, 106, 107, 107, 116, 116, 122, 122, 125, 125, 126, 126, 133, 133, 136, 136, 149, 149, 151, 151, 160, 160, 163, 163, 172, 172, 177, 177, 180, 180, 189, 189, 197, 197, 208, 208, 243, 243, 682, 682, 685, 685, 691, 691, 694, 694, 870, 870, 873, 873, 1072, 1072, 1073, 1073, 1405, 1405, 1414, 1414, 1429, 1429, 1460, 1460]}}, "density_of_states": {"bin_width_cm-1": 100, "percent_of_modes": [14, 47, 6, 0, 0, 0, 11, 0, 6, 0, 6, 0, 0, 1, 10, 0]}, "mean_frequency_cm-1": 436, "mean_frequency_by_element_cm-1": {"K": 132, "C": 990, "O": 454}, "debye_temperature_of_the_mean_frequency_K": 836, "widest_gap_cm-1": 415, "branch_groups": [{"branches": 48, "range_cm-1": [0, 267], "kinetic_energy_percent": {"K": 50, "O": 45}}, {"branches": 8, "range_cm-1": [682, 697], "kinetic_energy_percent": {"O": 92}}, {"branches": 4, "range_cm-1": [869, 874], "kinetic_energy_percent": {"C": 80, "O": 20}}, {"branches": 4, "range_cm-1": [1071, 1074], "kinetic_energy_percent": {"O": 100}}, {"branches": 8, "range_cm-1": [1397, 1514], "kinetic_energy_percent": {"C": 72, "O": 28}}], "zero_point_energy_meV_per_atom": 81.1, "vibrational_free_energy_meV_per_atom": {"50 K": 81, "100 K": 78, "200 K": 63, "298 K": 40, "600 K": -63, "1000 K": -252}, "vibrational_entropy_J_per_K_mol_atoms": {"50 K": 2.8, "100 K": 9.0, "200 K": 18.8, "298 K": 25.5, "600 K": 39.3, "1000 K": 50.9}, "isochoric_heat_capacity_J_per_K_mol_atoms": {"50 K": 5.9, "100 K": 12.0, "200 K": 15.8, "298 K": 17.9, "600 K": 21.6, "1000 K": 23.4}, "isochoric_specific_heat_at_298_K_J_per_g_K": 0.776, "mean_on_site_force_constant_N_per_m": {"K": 46, "C": 866, "O": 359}, "rms_displacement_along_one_axis_at_298_K_Å": {"K": 0.143, "C": 0.114, "O": 0.152}, "rms_displacement_along_one_axis_at_0_K_Å": {"K": 0.063, "C": 0.057, "O": 0.074}, "rms_displacement_by_axis_at_298_K_Å": {"K": {"a": 0.128, "b": 0.137, "c": 0.159}, "C": {"a": 0.104, "b": 0.112, "c": 0.123}, "O": {"a": 0.129, "b": 0.136, "c": 0.178}}}, "measured": ["The measured heat capacity is 19.07 J/(K·mol of atoms), at 298 K (quoted by the CRC Handbook of Chemistry and Physics, 2000).", "The measured standard entropy is 25.92 J/(K·mol of atoms), at 298 K (quoted by the CRC Handbook of Chemistry and Physics, 2000).", "A measured heat capacity is at constant pressure, and so tends to lie above one at constant volume. It also includes any share of the spins and of the conduction electrons.", "A measured entropy includes any share of the spins and of the conduction electrons, and what expansion adds, which a value at a fixed volume leaves out.", "Measured: heat capacity 114.4 J/(mol K) (298.15 K, evaluated compilation).", "Measured: heat capacity 114.4 J/(mol K), or 19.07 J/(K·mol of atoms) (298.15 K, evaluated compilation).", "Measured: standard entropy 155.44 J/(mol K) (298 K).", "Measured: standard entropy 25.92 J/(K·mol of atoms) (monoclinic, 298 K).", "Measured: standard entropy 155.5 J/(mol K) (monoclinic, 298 K)."], "ground_state": {"method": "r²SCAN", "program": "dft", "energy_above_hull_meV_per_atom": 0, "magnetic_order": "none"}, "notes_on_the_results": {"notes": ["The zone's boundary is listed only where a wave doubles the cell. The softest mode there has 56% of its kinetic energy on K and 37% on O."]}, "run_times": {"this_property": ["r²SCAN single point, 37 runs (24 atoms, 32 k-points): 17 to 23 s each on 4 vCPUs (AMD EPYC), summing to 13 min.", "r²SCAN single point, 126 runs (48 atoms, 16 k-points): 10 to 27 s each on 16 vCPUs (AMD EPYC), summing to 35 min.", "r²SCAN DFPT permittivity and Born charges with their ground state (24 atoms, 24 k-points, further k-points of its own for the field's response): 22 s on 16 vCPUs (AMD EPYC).", "phonopy, phonon spectrum and thermal properties from given force constants (24 atoms): 7 s on 4 vCPUs (AMD EPYC).", "phonopy, phonon density of states from given force constants (24 atoms): 3 s on 4 vCPUs (AMD EPYC).", "phonopy, phonon dispersion from given force constants (24 atoms): 2 s on 4 vCPUs (AMD EPYC).", "Together these used 10 vCPU-hours."]}}